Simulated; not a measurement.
{"formula": "Cd3BeS4", "space_group": "P-43m", "property": "point defect", "of": {"defect": "S on Cd's site"}, "method": {"name": "DD-RSH-CAM supercell at one k-point, with the atoms held where r²SCAN left them after a search in PBEsol, and corrected for its size", "program": "VASP 6.6.1, with our DFT code for the band gap and the permittivities, and pydefect 0.10.1 for the correction"}, "notes": ["Only the nearest neighbours are listed, so longer bonds may be left out.", "The remaining notes are on the crystal's structure and ground state.", "The gap in r²SCAN is typically 20 to 30% too narrow, by our tests."], "caution": "Some of these results are doubtful; see the notes after them.", "values": {"host_band_gap_eV": 3.29, "stable_charges": [3, 2, 1, 0, -2], "further_charges_may_be_stable": true, "transition_levels": [{"charges": "+3/+2", "above_valence_band_eV": 0.5, "below_conduction_band_eV": 2.79}, {"charges": "+2/+1", "above_valence_band_eV": 0.76, "below_conduction_band_eV": 2.54}, {"charges": "+1/0", "above_valence_band_eV": 1.14, "below_conduction_band_eV": 2.16}, {"charges": "0/-2", "above_valence_band_eV": 2.34, "below_conduction_band_eV": 0.95}]}, "structure": {"cell": {"a": 5.616}, "sites": [["Cd", "3c", 0, 0.5, 0.5], ["Be", "1a", 0, 0, 0], ["S", "4e", 0.2216, 0.2216, 0.2216]], "relaxed_in": "r²SCAN", "starting_structure": "a calculated one from the Alexandria database"}, "ground_state": {"method": "r²SCAN", "program": "our DFT code", "energy_above_hull_meV_per_atom": 51, "magnetic_order": "none"}, "notes_on_the_results": {"notes": ["Charges from +4 to −2 were calculated, in a supercell of 48 atoms whose images lie 9.7 Å apart. There, at one mean-value k-point, away from Γ, VASP relaxed 25 defect structures with PBEsol, and then, with r²SCAN, the best at each charge that the defect held. A relaxation stops, often at its first step in the second functional, once it is predicted to gain under 4 meV more in the first or 8 meV in the second, and that gain is counted. One that runs out of steps may have up to 50 meV left. The size correction (after Kumagai and Oba) uses a static permittivity of 9.0.", "VASP then ran DD-RSH-CAM on seven of the defect's structures and on the perfect cell, with the atoms held. Those are the states that were stable in r²SCAN or might become so, and the hybrid hasn't tested any other charge. The valence-band top is the perfect cell's highest level, moved by r²SCAN's step from its k-point to the true top, and the gap of 3.3 eV is DD-RSH-CAM's by our DFT code. DD-RSH-CAM's share of exact exchange falls from 100% at short range to 18% at long range, which is the inverse of the crystal's electronic permittivity, and is half way between at 0.4 Å.", "As the Fermi level rises through the gap, the defect's charge goes from +3 to +2, then +1, then 0, then −2. (+3/+2) lies 0.50 eV above the valence-band top and 2.79 eV below the conduction-band bottom. (+2/+1) lies 0.76 eV above the valence-band top and 2.54 eV below the conduction-band bottom. (+1/0) lies 1.14 eV above the valence-band top and 2.16 eV below the conduction-band bottom. (0/−2) lies 2.34 eV above the valence-band top and 0.95 eV below the conduction-band bottom. It takes more than one electron at once, but there the charge −1 lies 0.06 eV higher, so near that a negative U isn't shown.", "Counting from the valence-band top, the study from r²SCAN's energies, in HSE06's gap of 2.8 eV, has (+2/+1) at 0.45 eV; (+1/0) at 0.83 eV; (0/−2) at 1.96 eV. That puts (+2/+1) 2.30 eV, (+1/0) 1.92 eV and (0/−2) 0.79 eV below HSE06's conduction-band bottom.", "At a charge of +3, with one unpaired electron and 67% of the atoms' spin on one S, it has 3 S at 2.04 to 2.16 Å, where Cd had 4 S at 2.54 Å (of which 1 S is now 2.95 Å away). At a charge of +2, it has 4 S at 2.00 to 2.68 Å, where Cd had 4 S at 2.54 Å, and lies 0.3 Å off the site, and one S atom has moved 0.9 Å towards the defect's site. At a charge of +1, with one unpaired electron and 80% of the atoms' spin on three S, it has 2 S at 2.11 Å, where Cd had 4 S at 2.54 Å (of which 2 S are now 2.99 Å away), and lies 0.6 Å off the site. At a charge of 0, it has 3 S at 2.10 to 2.58 Å, where Cd had 4 S at 2.54 Å (of which 1 S is now 3.30 Å away), and lies 0.8 Å off the site. At a charge of −2, it has 1 S at 2.15 Å and 2 Cd at 2.58 to 2.62 Å, where Cd had 4 S at 2.54 Å (of which 3 S are now 3.22 to 3.50 Å away), and lies 1.7 Å off the site, and one S atom has moved 1.0 Å away from the defect's site.", "At a charge of +3, DD-RSH-CAM leaves a force of 0.8 eV/Å, net of any in the perfect cell, on an atom, so that state might gain up to some tenths of an eV by relaxing."], "on_the_method": {"known_error": "This sort of defect wasn't checked systematically, but donors' levels deeper than 0.1 eV were 0.4 eV from measured ones on average, and anion vacancies' 0.2 eV."}}, "run_times": {"this_property": ["Our DFT code, r²SCAN DFPT permittivity and Born charges with their ground state (8 atoms, 5×5×5 k-mesh, further k-points of its own for the field's response): 25 s on 4 vCPUs (AMD EPYC).", "Our DFT code, RPA@r²SCAN dielectric matrix at one q-point with its ground state (8 atoms, 4 k-points, 739 empty bands, 150 eV screening cutoff): 8 s on 16 vCPUs (AMD EPYC).", "Our DFT code, DD-RSH-CAM single point (8 atoms, 54 k-points): 11 s on 16 vCPUs (AMD EPYC).", "Our DFT code, DD-RSH-CAM's screened stand-in single point with band energies (8 atoms, 54 k-points, bands at 2 k-points): 26 s on 16 vCPUs (Intel Xeon).", "Our DFT code, r²SCAN single point (8 atoms, 54 k-points): 6 s on 4 vCPUs (AMD EPYC).", "Our DFT code, HSE06 single point with band energies (8 atoms, 54 k-points, bands at 2 k-points): 23 s on 16 vCPUs (AMD EPYC).", "Our DFT code, r²SCAN single point with band energies (8 atoms, 5×5×5 k-mesh, bands at 4 k-points): 6 s on 4 vCPUs (AMD EPYC).", "Our DFT code, r²SCAN DFPT Γ-point phonons, permittivity and Born charges with their ground state (8 atoms, 5×5×5 k-mesh, further k-points of its own for the field's response): 24 s on 16 vCPUs (AMD EPYC).", "pydefect, finite-size charge corrections, 32 runs: 2 to 3 s each on 4 vCPUs, summing to 71 s.", "Its runs, timed or not, include those on the perfect crystal, and the semilocal search for the defect's structures."]}}